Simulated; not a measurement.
{"subject": "Diffusion of Hf along the coincidence interface of Mo(110) with β-Si3N4(0001)", "series": ["Solutes and the host's own atoms diffusing along the coincidence interface of Mo(110) with β-Si3N4(0001), in which the moving element changes", "Diffusion of Hf along interfaces of Mo (bcc), in which the liner or cap changes"], "method": "Plane-wave PAW r²SCAN, at a cutoff of 510 eV, with no spin–orbit coupling, zero-point energy, tunnelling or entropy. The periodic cell has 202 sites and one defect, 7.7 Å from its images. Its size is fixed, as are the atoms at its second interface, 13.0 Å away through the Mo and 12.1 Å on the other side. The perfect crystal's cell has 128 sites, and meshes that are about as dense. A learned potential proposed the defect's forms and the hops between them, some of several atoms at once, from 4.5 Å into the Mo, where heights are negative, to 1.0 Å beyond the interface. The guest wasn't tried on the sites of the Si3N4 or inside that, where it may lie lower. An optimiser of ours then relaxed on r²SCAN's forces the forms that might be lowest, and the forms and saddles of the lowest routes, aiming at 0.03 eV/Å, on 3 k-points and with a Gaussian smearing of 0.25 eV. Those runs had no spin. It passed by those of the host's hops that the potential, corrected by the case's DFT results, put about 0.3 eV or more under their route's top. For some lesser hop it found only a path that stays under the route's top, and no saddle. Hops in which atoms pass from site to site in a ring round the cell were left out. Each relaxed hop was traced from end to end, in steps that move no atom by more than about 1 Å, so a short one may have no points but its ends and its top. No frequencies were calculated. Each energy is a single point on 24 k-points, with a search for lower electronic states, extrapolated from a smearing of 0.15 eV. There the program solves a few k-points and interpolates to the rest, and the search's trials take a coarser mesh. The other methods are such single points on r²SCAN's deciding structures, on 24 k-points, scaled to their own volume of Mo: PBEsol (480 eV, lengths × 0.9932) and RPBE (480 eV, lengths × 1.008). Lengths, charges and moments are r²SCAN's. A route is a chain of hops that carries Hf on without end, at least partly along the named direction, and its migration barrier is its highest point over that defect's lowest form. A guest and its vacancy or extra atom travel together, within about half the cell's width, so routes on which they part are left out. Each activation energy counts from the lowest state in its own cell, so where the interface binds the mover it can have a higher one than the crystal and still carry more. An activation energy adds the cost of forming that defect from the lowest state of Hf in the same cell, with the host's atoms taken from or given to the perfect crystal.", "known_errors": "In random cases without a gap, a second search, twice as hard and on another potential, changed the easiest direction's value by 0.03 eV on average (2% of the mean value), and by over 0.1 eV in 4 of 32, and the other direction's by 0.02 eV on average (1% of the mean value), and by over 0.1 eV in 3 of 32. In tests, mostly of metals' grain boundaries, a new search in a cell of about twice the area changed the easiest direction's value by 0.15 eV on average (8% of the mean value), and by over 0.1 eV in 7 of 12, and the other direction's by 0.13 eV on average (6% of the mean value), and by over 0.1 eV in 3 of 11. One ordered boundary or interface at 0 K isn't a real one, which is more disordered and has many routes.", "lab_check": "This sort missed its lab check, of activation energies along wires' interfaces. Differences between liners or caps were off by 0.39 eV, or 128% of their measured size. Real liners and caps are often amorphous, and ours are crystals.", "clean_interface": {"method": "r²SCAN", "surface_cells_of_wire_and_partner": [15, 2], "angle_between_their_shortest_lattice_vectors_deg": 19.5, "wire_strain_percent": 0, "partner_principal_strains_percent": [3.6, 1.5], "wire_thickness_A": 13.0, "partner_thickness_A": 12.1, "wire_atoms_in_a_full_layer": 15, "wire_atoms_added_at_the_interface": 0, "wires_outer_layers": [{"atoms": 15, "spacing_from_the_partners_first_layer_A": 1.93}], "pairs_across_the_interface": {"Mo-N": {"shortest_A": 2.11, "within_2.7_A": {"pairs_per_nm2": 15.2, "mean_A": 2.3}}, "Mo-Si": {"shortest_A": 2.39, "within_3.18_A": {"pairs_per_nm2": 18.0, "mean_A": 2.68}}}, "work_of_parting_one_layer_within_the_wire_J_m2": 5.85, "found_by": "learned potentials' searches over translations and the number of the wire's atoms, with the lowest forms relaxed in r²SCAN. The orientation and termination were chosen, and the interface was kept sharp."}, "doubts": ["Some of these results are doubtful; see the notes after them."], "in_the_perfect_crystal": [{"defect": "Hf on a site", "searched": {"PET-MAD": {"starts": 5, "forms": 1}, "r²SCAN": {"forms": 1}}, "forms": [{"form": "A", "Hf": {"neighbours_A": {"Mo": [2.78, 2.78, 2.78, 2.78, 2.78, 2.78, 2.78, 2.78, 3.16, 3.16, 3.16, 3.16, 3.16, 3.16]}, "next_atom_beyond_those_A": 4.46, "Voronoi_volume_A3": 16.3, "from_the_nearest_Mo_site_A": 0.0, "Bader_charge_e": 1.18}, "over_the_lowest_form_eV": {"r²SCAN": 0.0}}], "lowest_form_over_the_lowest_state_of_Hf_here_eV": {"r²SCAN": 0.0, "PBEsol": 0.0, "RPBE": 0.0}}, {"defect": "Hf in place of Mo, with one Mo vacancy", "searched": {"PET-MAD": {"starts": 25, "forms": 6, "paths": 16}, "r²SCAN": {"forms": 4, "paths": 2, "further_tops_looked_at": 1}}, "forms": [{"form": "A", "Hf": {"neighbours_A": {"Mo": [2.75, 2.75, 2.75, 2.82, 2.82, 2.83, 2.93, 3.07, 3.08, 3.08, 3.24, 3.24, 3.24]}, "next_atom_beyond_those_A": 4.27, "Voronoi_volume_A3": 18.5, "from_the_nearest_Mo_site_A": 0.19, "Bader_charge_e": 1.23}, "emptiest_Mo_site_before_it_was_emptied": {"neighbours_A": {"Mo": [2.73, 2.73, 2.73, 2.73, 2.73, 2.73, 2.73, 2.73, 3.15, 3.15, 3.15, 3.15, 3.15, 3.15]}, "next_atom_beyond_those_A": 4.46, "Voronoi_volume_A3": 15.6}, "nearest_atom_to_that_site_now_A": 2.54, "Hf_to_that_A": 2.54, "over_the_lowest_form_eV": {"r²SCAN": 0.0}}, {"form": "B", "Hf": {"neighbours_A": {"Mo": [2.78, 2.78, 2.78, 2.78, 2.78, 2.78, 2.79, 2.79, 3.15, 3.15, 3.15, 3.15, 3.17, 3.17]}, "next_atom_beyond_those_A": 4.45, "Voronoi_volume_A3": 16.3, "from_the_nearest_Mo_site_A": 0.01, "Bader_charge_e": 1.19}, "emptiest_Mo_site_before_it_was_emptied": {"neighbours_A": {"Mo": [2.73, 2.73, 2.73, 2.73, 2.73, 2.73, 2.73, 2.73, 3.15, 3.15, 3.15, 3.15, 3.15, 3.15]}, "next_atom_beyond_those_A": 4.46, "Voronoi_volume_A3": 15.6}, "nearest_atom_to_that_site_now_A": 2.68, "Hf_to_that_A": 4.44, "over_the_lowest_form_eV": {"r²SCAN": 0.13}}], "lowest_form_over_the_lowest_state_of_Hf_here_eV": {"r²SCAN": 2.96, "PBEsol": 2.89, "RPBE": 2.65}, "main_hops": [{"hop": 1, "between_forms": ["A", "A"], "atoms_that_move_A": [["Hf", 2.34]], "Hf_at_the_top": {"neighbours_A": {"Mo": [2.74, 2.74, 2.74, 2.74, 2.74, 2.74]}, "next_atom_beyond_those_A": 3.39, "Voronoi_volume_A3": 20.3, "Bader_charge_e": 1.22}, "top_over_its_two_ends_eV": {"r²SCAN": [0.93, 0.93]}, "top_over_the_lowest_form_eV": {"r²SCAN": 0.93}}, {"hop": 2, "between_forms": ["A", "B"], "atoms_that_move_A": [["Mo", 2.66]], "Mo_at_the_top": {"neighbours_A": {"Mo": [2.64, 2.67, 2.67, 2.71, 2.72, 2.74]}, "next_atom_beyond_those_A": 3.14, "Voronoi_volume_A3": 19.3, "Bader_charge_e": 0.06}, "top_over_its_two_ends_eV": {"r²SCAN": [1.44, 1.31]}, "top_over_the_lowest_form_eV": {"r²SCAN": 1.44}}], "lowest_route_in_any_direction": {"hops_in_a_repeat": 7, "repeat_A": 2.74, "highest_hop": 2, "migration_barrier_eV": {"r²SCAN": 1.44, "PBEsol": 1.33, "RPBE": 1.28}}}, {"defect": "Hf as an interstitial, or on a site beside an interstitial Mo atom", "not_calculated": "The learned potential put this defect's forms, and any routes that it found, over 1 eV above another's."}], "at_the_interface": [{"defect": "Hf on a site", "searched": {"PET-MAD": {"starts": 46, "forms": 31}, "r²SCAN": {"forms": 2}}, "forms": [{"form": "A", "Hf": {"height_A": -0.47, "neighbours_A": {"N": [2.16]}, "next_atom_beyond_those_A": 2.65, "Voronoi_volume_A3": 16.5, "from_the_nearest_Mo_site_A": 0.32, "Bader_charge_e": 1.56}, "over_the_lowest_form_eV": {"r²SCAN": 0.0}}], "lowest_form_over_the_lowest_state_of_Hf_here_eV": {"r²SCAN": 0.0, "PBEsol": 0.0, "RPBE": 0.0}}, {"defect": "Hf in place of Mo, with one Mo vacancy", "searched": {"PET-MAD": {"starts": 330, "forms": 333, "paths": 477}, "r²SCAN": {"forms": 42, "paths": 32, "further_tops_looked_at": 12}}, "forms": [{"form": "A", "Hf": {"height_A": -0.38, "neighbours_A": {"N": [2.21, 2.45, 2.61], "Mo": [2.82, 2.82]}, "next_atom_beyond_those_A": 2.97, "Voronoi_volume_A3": 17.1, "from_the_nearest_Mo_site_A": 0.5, "Bader_charge_e": 1.67}, "emptiest_Mo_site_before_it_was_emptied": {"height_A": -0.87, "neighbours_A": {"N": [2.23, 2.56], "Si": [2.61, 2.66], "Mo": [2.72, 2.78, 2.8, 2.81, 2.84, 2.94]}, "next_atom_beyond_those_A": 3.13, "Voronoi_volume_A3": 14.8}, "nearest_atom_to_that_site_now_A": 2.11, "Hf_to_that_A": 2.59, "over_the_lowest_form_eV": {"r²SCAN": 0.0}}, {"form": "B", "Hf": {"height_A": -0.81, "neighbours_A": {"N": [2.07]}, "next_atom_beyond_those_A": 2.76, "Voronoi_volume_A3": 18.1, "from_the_nearest_Mo_site_A": 0.1, "Bader_charge_e": 1.5}, "emptiest_Mo_site_before_it_was_emptied": {"height_A": -0.87, "neighbours_A": {"N": [2.23, 2.56], "Si": [2.61, 2.66], "Mo": [2.72, 2.78, 2.8, 2.81, 2.84, 2.94]}, "next_atom_beyond_those_A": 3.13, "Voronoi_volume_A3": 14.8}, "nearest_atom_to_that_site_now_A": 2.14, "Hf_to_that_A": 2.74, "over_the_lowest_form_eV": {"r²SCAN": 0.64}}, {"form": "C", "Hf": {"height_A": -0.86, "neighbours_A": {"N": [2.27]}, "next_atom_beyond_those_A": 2.79, "Voronoi_volume_A3": 17.5, "from_the_nearest_Mo_site_A": 0.1, "Bader_charge_e": 1.34}, "emptiest_Mo_site_before_it_was_emptied": {"height_A": -0.99, "neighbours_A": {"N": [2.23], "Si": [2.42], "Mo": [2.65, 2.67, 2.67, 2.7, 2.76, 2.8]}, "next_atom_beyond_those_A": 3.11, "Voronoi_volume_A3": 15.1}, "nearest_atom_to_that_site_now_A": 2.11, "Hf_to_that_A": 3.14, "over_the_lowest_form_eV": {"r²SCAN": 1.93}}, {"form": "D", "Hf": {"height_A": -0.82, "neighbours_A": {"N": [2.14]}, "next_atom_beyond_those_A": 2.8, "Voronoi_volume_A3": 18.5, "from_the_nearest_Mo_site_A": 0.2, "Bader_charge_e": 1.38}, "emptiest_Mo_site_before_it_was_emptied": {"height_A": -0.95, "neighbours_A": {"N": [2.4], "Si": [2.65], "Mo": [2.65, 2.69, 2.69, 2.7, 2.73, 2.83]}, "next_atom_beyond_those_A": 3.11, "Voronoi_volume_A3": 15.8}, "nearest_atom_to_that_site_now_A": 2.51, "Hf_to_that_A": 3.02, "over_the_lowest_form_eV": {"r²SCAN": 2.41}}, {"form": "E", "Hf": {"height_A": -0.77, "neighbours_A": {"N": [2.08]}, "next_atom_beyond_those_A": 2.75, "Voronoi_volume_A3": 16.8, "from_the_nearest_Mo_site_A": 0.12, "Bader_charge_e": 1.41}, "emptiest_Mo_site_before_it_was_emptied": {"height_A": -3.15, "neighbours_A": {"Mo": [2.54, 2.71, 2.71, 2.73, 2.75, 2.75, 2.76, 2.78, 3.13, 3.16, 3.16, 3.22, 3.23, 3.24]}, "next_atom_beyond_those_A": 4.12, "Voronoi_volume_A3": 15.6}, "nearest_atom_to_that_site_now_A": 1.35, "Hf_to_that_A": 3.34, "host_atoms_well_off_their_sites": 1, "over_the_lowest_form_eV": {"r²SCAN": 2.55}}], "lowest_form_over_the_lowest_state_of_Hf_here_eV": {"r²SCAN": 0.69, "PBEsol": 0.83, "RPBE": 0.6}, "main_hops": [{"hop": 1, "between_forms": ["D", "C"], "atoms_that_move_A": [["Hf", 3.05], ["Si", 0.86]], "Hf_at_the_top": {"height_A": 0.16, "neighbours_A": {"N": [2.2, 2.26]}, "next_atom_beyond_those_A": 2.62, "Voronoi_volume_A3": 17.8, "Bader_charge_e": 1.65}, "top": "A saddle that converged only to 0.25 eV/Å.", "top_over_its_two_ends_eV": {"r²SCAN": [0.98, 1.47]}, "top_over_the_lowest_form_eV": {"r²SCAN": 3.39}}, {"hop": 2, "between_forms": ["one that isn't listed", "one that isn't listed"], "atoms_that_move_A": [["Mo", 2.8], ["Mo", 1.27]], "Mo_at_the_top": {"height_A": -1.84, "neighbours_A": {"Mo": [2.48, 2.5, 2.63, 2.66, 2.85], "Hf": [2.85], "N": [2.86], "Si": [3.09]}, "next_atom_beyond_those_A": 3.15, "Voronoi_volume_A3": 17.5, "Bader_charge_e": 0.02}, "top_over_the_lowest_form_eV": {"r²SCAN": 3.52}}, {"hop": 3, "between_forms": ["one that isn't listed", "D"], "atoms_that_move_A": [["Mo", 2.9], ["Si", 1.0]], "Mo_at_the_top": {"height_A": -1.08, "neighbours_A": {"Mo": [2.4, 2.49], "Si": [2.4], "N": [2.57]}, "next_atom_beyond_those_A": 2.9, "Voronoi_volume_A3": 18.3, "Bader_charge_e": 0.07}, "top_over_the_lowest_form_eV": {"r²SCAN": 3.57}}, {"hop": 4, "between_forms": ["B", "E"], "atoms_that_move_A": [["Mo", 2.88], ["Mo", 1.32]], "Mo_at_the_top": {"height_A": -1.68, "neighbours_A": {"N": [2.59], "Mo": [2.6, 2.6, 2.69, 2.71, 2.9, 3.14], "Hf": [2.89], "Si": [2.98, 3.12]}, "next_atom_beyond_those_A": 3.38, "Voronoi_volume_A3": 18.2, "Bader_charge_e": 0.08}, "top_over_its_two_ends_eV": {"r²SCAN": [2.98, 1.07]}, "top_over_the_lowest_form_eV": {"r²SCAN": 3.62}}], "lowest_route_along_[-111]": {"hops_in_a_repeat": 32, "repeat_A": {"[-111]": 13.64, "[1-12]": 7.72}, "highest_hop": 4, "migration_barrier_eV": {"r²SCAN": 3.62, "PBEsol": 3.82, "RPBE": 3.39}}, "lowest_route_along_[1-12]": {"hops_in_a_repeat": 32, "repeat_A": {"[-111]": 13.64, "[1-12]": 7.72}, "highest_hop": 4, "migration_barrier_eV": {"r²SCAN": 3.62, "PBEsol": 3.82, "RPBE": 3.39}}}, {"defect": "Hf as an interstitial, or on a site beside an interstitial Mo atom", "searched": {"PET-MAD": {"starts": 308, "forms": 105, "paths": 560}, "r²SCAN": {"forms": 12, "paths": 7, "further_tops_looked_at": 3}}, "forms": [{"form": "A", "Hf": {"height_A": 1.35, "neighbours_A": {"N": [2.21, 2.26, 2.33]}, "next_atom_beyond_those_A": 2.56, "Voronoi_volume_A3": 14.4, "from_the_nearest_Mo_site_A": 2.8, "Bader_charge_e": 1.84}, "over_the_lowest_form_eV": {"r²SCAN": 0.0}}, {"form": "B", "Hf": {"height_A": 1.36, "neighbours_A": {"N": [2.2, 2.3]}, "next_atom_beyond_those_A": 2.58, "Voronoi_volume_A3": 15.1, "from_the_nearest_Mo_site_A": 2.81, "Bader_charge_e": 1.8}, "host_atoms_well_off_their_sites": 1, "over_the_lowest_form_eV": {"r²SCAN": 0.9}}, {"form": "C", "Hf": {"height_A": 0.6, "neighbours_A": {"N": [2.12, 2.23, 2.46, 2.53], "Mo": [2.34], "Si": [2.54, 2.61, 2.76]}, "next_atom_beyond_those_A": 3.04, "Voronoi_volume_A3": 13.8, "from_the_nearest_Mo_site_A": 1.54, "Bader_charge_e": 1.7}, "host_atoms_well_off_their_sites": 1, "over_the_lowest_form_eV": {"r²SCAN": 3.43}}, {"form": "D", "Hf": {"height_A": 0.5, "neighbours_A": {"N": [2.18, 2.19, 2.21, 2.59], "Si": [2.45, 2.69, 2.78], "Mo": [2.5, 2.53, 2.74]}, "next_atom_beyond_those_A": 3.26, "Voronoi_volume_A3": 12.5, "from_the_nearest_Mo_site_A": 1.92, "Bader_charge_e": 1.56}, "over_the_lowest_form_eV": {"r²SCAN": 3.57}}], "lowest_form_over_the_lowest_state_of_Hf_here_eV": {"r²SCAN": 0.48, "PBEsol": 0.48, "RPBE": 0.69}, "main_hops": [{"hop": 1, "between_forms": ["A", "D"], "atoms_that_move_A": [["Hf", 3.55]], "Hf_at_the_top": {"height_A": 1.05, "neighbours_A": {"N": [2.04, 2.06]}, "next_atom_beyond_those_A": 2.49, "Voronoi_volume_A3": 15.5, "Bader_charge_e": 1.69}, "top_over_its_two_ends_eV": {"r²SCAN": [4.85, 1.28]}, "top_over_the_lowest_form_eV": {"r²SCAN": 4.85}}, {"hop": 2, "between_forms": ["B", "C"], "atoms_that_move_A": [["Hf", 4.58], ["N", 1.08], ["Mo", 0.85]], "Hf_at_the_top": {"height_A": 0.9, "neighbours_A": {"N": [2.03, 2.15, 2.3, 2.39], "Si": [2.5], "Mo": [2.57]}, "next_atom_beyond_those_A": 2.62, "Voronoi_volume_A3": 13.1, "Bader_charge_e": 1.73}, "top": "A saddle that converged only to 0.24 eV/Å.", "top_over_its_two_ends_eV": {"r²SCAN": [4.12, 1.6]}, "top_over_the_lowest_form_eV": {"r²SCAN": 5.03}}], "lowest_route_along_[-111]": {"hops_in_a_repeat": 6, "repeat_A": {"[-111]": 13.64, "[1-12]": 7.72}, "highest_hop": 2, "migration_barrier_eV": {"r²SCAN": 5.03, "PBEsol": 4.99, "RPBE": 4.54}}, "lowest_route_along_[1-12]": {"hops_in_a_repeat": 3, "repeat_A": {"[-111]": 0.0, "[1-12]": 7.72}, "highest_hop": 1, "migration_barrier_eV": {"r²SCAN": 4.85, "PBEsol": 4.99, "RPBE": 4.46}}}], "result": {"in the perfect crystal": {"carried_in_r²SCAN_by": "Hf in place of Mo, with one Mo vacancy", "activation_energy_eV": {"r²SCAN": 4.39, "PBEsol": 4.22, "RPBE": 3.94}}, "along [-111]": {"carried_in_r²SCAN_by": "Hf in place of Mo, with one Mo vacancy", "activation_energy_eV": {"r²SCAN": 4.31, "PBEsol": 4.65, "RPBE": 3.99}}, "along [1-12]": {"carried_in_r²SCAN_by": "Hf in place of Mo, with one Mo vacancy", "activation_energy_eV": {"r²SCAN": 4.31, "PBEsol": 4.65, "RPBE": 3.99}}, "segregation_energy_eV_negative_if_bound": {"r²SCAN": -1.29, "PBEsol": -1.27, "RPBE": -1.2}, "easiest_top_over_the_lowest_state_in_the_perfect_crystal_eV": {"r²SCAN": 3.02, "PBEsol": 3.37, "RPBE": 2.79}, "easiest_direction_less_the_perfect_crystal_eV": {"r²SCAN": -0.09, "PBEsol": 0.42, "RPBE": 0.06}, "agreement": "The methods disagree on the sign. In r²SCAN the activation energy is lower along the interface. In PBEsol and RPBE the activation energy is higher along the interface. They span 0.51 eV, or 121% of the largest.", "with_the_segregation_energy_counted": {"about": "That difference plus the segregation energy is the change in the activation energy of the flux of Hf, while it's dilute and in equilibrium with the perfect crystal. A strongly bound one soon fills its sites, and then gains less.", "easiest_direction_less_the_perfect_crystal_eV": {"r²SCAN": -1.37, "PBEsol": -0.85, "RPBE": -1.14}, "agreement": "The methods agree on the sign. In r²SCAN, PBEsol and RPBE that flux has a lower activation energy along the interface. They span 0.52 eV, or 38% of the largest."}, "log10_rates": {"about": "The common logarithm of (kT/h) exp(−E/kT), per second, with that activation energy as E. The prefactor is assumed, and entropies and correlation are left out, so it may be off by a few powers of ten.", "at_100_C": {"easiest direction": {"r²SCAN": -45.3, "PBEsol": -49.9, "RPBE": -41.0, "spread": 8.9}, "perfect crystal": {"r²SCAN": -46.4, "PBEsol": -44.1, "RPBE": -40.3, "spread": 6.1}}, "at_400_C": {"easiest direction": {"r²SCAN": -19.1, "PBEsol": -21.7, "RPBE": -16.7, "spread": 5.0}, "perfect crystal": {"r²SCAN": -19.7, "PBEsol": -18.4, "RPBE": -16.4, "spread": 3.3}}}}, "structures": {"of": "Hf in place of Mo, with one Mo vacancy, at the interface, relaxed in r²SCAN", "cell_A": [[0.0, 7.7175, 0.0], [-13.6428, 0.0, 0.0], [-1.589, -1.1952, 25.0863]], "interface_at_z_A": 12.54, "symbols": "Si Si Si N N N N Si Si Si N N N N Si Si Si N N N N Si Si Si N N N N Mo Mo Mo Mo Mo Mo Mo Mo Mo Mo Mo Mo Mo Mo Mo Si Si Si N N N N Si Si Si N N N N Si Si Si N N N N Si Si Si N N N N Si Si Si N N N N Si Si Si N N N N Si Si Si N N N N Si Si Si N N N N Si Si Si N N N N Si Si Si N N N N Si Si Si N N N N Si Si Si N N N N Mo Mo Mo Mo Mo Mo Mo Mo Mo Mo Mo Mo Mo Mo Mo Mo Mo Mo Mo Mo Mo Mo Mo Mo Mo Mo Mo Mo Mo Mo Mo Mo Mo Mo Mo Mo Mo Mo Mo Mo Mo Mo Mo Mo Mo Mo Mo Mo Mo Mo Mo Mo Mo Mo Mo Mo Mo Mo Mo Mo Mo Mo Mo Mo Mo Mo Mo Mo Mo Mo Mo Mo Mo Hf", "lowest_form_A": [[9.63, -4.1, 22.18], [-1.19, -5.26, 22.12], [12.06, -2.25, 22.22], [11.38, -3.87, 22.22], [2.11, -6.22, 22.03], [4.59, -2.75, 22.1], [0.18, -2.31, 22.12], [2.8, -7.81, 22.19], [5.65, -1.38, 22.23], [5.24, -6.07, 22.21], [4.56, -7.69, 22.33], [8.88, -2.52, 22.06], [11.42, -6.69, 22.07], [7.01, -6.26, 22.09], [4.11, -3.5, 23.59], [1.15, -2.23, 23.54], [1.59, -5.35, 23.43], [2.31, -3.69, 23.6], [11.53, -1.48, 23.74], [9.19, -5.05, 23.57], [-0.11, -5.2, 23.43], [10.86, -7.47, 23.51], [8.02, -6.38, 23.5], [8.47, -1.66, 23.51], [9.13, -7.75, 23.43], [4.64, -5.18, 23.58], [2.15, -8.51, 23.64], [6.74, -1.38, 23.62], [0.75, -1.39, 0.42], [13.55, -6.65, 0.54], [12.49, -4.07, 0.39], [3.42, -1.67, 0.67], [2.6, -6.6, 0.42], [1.51, -4.14, 0.4], [6.21, -1.46, 0.73], [5.22, -6.84, 0.3], [4.5, -4.03, 0.4], [8.9, -1.39, 0.49], [7.96, -6.63, 0.38], [7.21, -4.07, 0.36], [11.67, -1.36, 0.4], [10.69, -6.55, 0.6], [9.84, -3.82, 0.47], [9.66, -4.01, 13.38], [-0.61, -4.44, 13.56], [12.02, -2.06, 13.5], [11.4, -3.76, 13.4], [2.09, -6.29, 13.35], [4.55, -2.72, 13.53], [0.01, -2.74, 13.77], [2.75, -7.99, 13.56], [5.65, -1.36, 13.56], [5.13, -6.09, 13.55], [4.49, -7.73, 13.65], [9.03, -2.35, 13.42], [11.36, -6.97, 13.23], [6.9, -6.31, 13.38], [4.05, -3.62, 14.9], [1.21, -2.48, 14.99], [1.62, -5.48, 14.86], [2.3, -3.84, 14.84], [11.58, -1.33, 15.01], [9.09, -4.83, 14.86], [-0.12, -5.26, 15.0], [10.9, -7.46, 14.83], [8.0, -6.22, 14.76], [8.4, -1.57, 14.85], [9.1, -7.65, 14.64], [4.75, -5.22, 14.99], [2.21, -1.04, 15.01], [6.66, -1.42, 14.98], [9.62, -4.01, 16.31], [12.44, -5.25, 16.35], [12.11, -2.23, 16.4], [11.39, -3.84, 16.3], [2.08, -6.3, 16.34], [4.55, -2.8, 16.37], [0.23, -2.4, 16.44], [2.81, -7.9, 16.42], [5.62, -1.41, 16.4], [5.3, -6.09, 16.39], [4.58, -7.71, 16.39], [8.89, -2.4, 16.32], [11.36, -6.64, 16.31], [7.07, -6.24, 16.29], [4.04, -3.64, 17.81], [1.23, -2.41, 17.86], [1.56, -5.44, 17.77], [2.28, -3.83, 17.79], [11.61, -1.38, 17.83], [9.11, -4.85, 17.76], [-0.22, -5.3, 17.79], [10.85, -7.5, 17.76], [8.05, -6.26, 17.74], [8.38, -1.58, 17.77], [9.09, -7.69, 17.72], [4.81, -5.23, 17.83], [2.3, -1.0, 17.86], [6.61, -1.42, 17.84], [9.62, -4.04, 19.23], [12.43, -5.27, 19.23], [12.09, -2.23, 19.28], [11.38, -3.85, 19.24], [2.06, -6.27, 19.21], [4.56, -2.8, 19.25], [0.22, -2.37, 19.28], [2.82, -7.86, 19.29], [5.62, -1.39, 19.29], [5.3, -6.08, 19.28], [4.58, -7.69, 19.31], [8.86, -2.44, 19.21], [11.36, -6.68, 19.21], [7.06, -6.24, 19.2], [4.05, -3.63, 20.7], [1.22, -2.36, 20.71], [1.55, -5.39, 20.63], [2.27, -3.78, 20.71], [11.57, -1.41, 20.73], [9.12, -4.9, 20.68], [-0.22, -5.27, 20.65], [10.85, -7.52, 20.65], [8.04, -6.28, 20.65], [8.37, -1.61, 20.67], [9.09, -7.71, 20.67], [4.79, -5.23, 20.72], [2.29, -8.68, 20.74], [6.61, -1.4, 20.73], [13.46, -2.75, 2.6], [12.55, -0.19, 2.68], [11.65, -5.28, 2.67], [2.55, -2.81, 2.68], [1.64, -0.21, 2.64], [0.72, -5.33, 2.7], [5.32, -2.8, 2.75], [4.38, -0.18, 2.68], [3.48, -5.36, 2.58], [8.04, -2.76, 2.73], [7.14, -7.83, 2.73], [6.22, -5.32, 2.6], [10.74, -2.71, 2.69], [9.82, -0.17, 2.69], [8.93, -5.29, 2.68], [12.55, -4.03, 4.92], [11.65, -1.47, 4.93], [10.74, -6.62, 4.93], [1.62, -4.06, 4.89], [0.72, -1.48, 4.9], [-0.2, -6.61, 4.9], [4.37, -4.07, 4.88], [3.45, -1.48, 4.9], [2.54, -6.63, 4.89], [7.12, -4.06, 4.92], [6.19, -1.48, 4.92], [5.27, -6.62, 4.88], [9.85, -4.04, 4.93], [8.92, -1.48, 4.93], [8.02, -6.61, 4.89], [11.62, -5.34, 7.17], [10.72, -2.76, 7.2], [9.84, -7.92, 7.16], [0.7, -5.34, 7.13], [-0.21, -2.78, 7.16], [12.52, -7.92, 7.18], [3.44, -5.34, 7.1], [2.52, -2.78, 7.11], [1.61, -7.92, 7.12], [6.2, -5.33, 7.12], [5.26, -2.77, 7.11], [4.35, -7.91, 7.1], [8.93, -5.34, 7.17], [8.02, -2.76, 7.15], [7.1, -7.91, 7.14], [10.72, -6.66, 9.49], [9.8, -4.05, 9.46], [8.87, -1.52, 9.46], [-0.23, -6.59, 9.38], [12.51, -4.04, 9.41], [11.6, -1.48, 9.5], [2.52, -6.61, 9.31], [1.64, -4.09, 9.36], [0.7, -1.48, 9.34], [5.26, -6.62, 9.3], [4.34, -4.05, 9.31], [3.43, -1.51, 9.33], [8.0, -6.68, 9.34], [7.07, -4.06, 9.3], [6.16, -1.5, 9.32], [8.77, -5.34, 11.45], [7.87, -2.68, 11.63], [12.55, -7.96, 11.67], [11.5, -5.5, 11.71], [1.59, -7.86, 11.45], [0.7, -5.39, 11.57], [0.06, -2.75, 11.53], [4.42, -7.89, 11.39], [3.39, -5.38, 11.58], [2.57, -2.71, 11.56], [7.03, -7.82, 11.59], [6.14, -5.3, 11.44], [5.27, -2.87, 11.54], [9.78, -8.09, 12.16]], "top_of_the_easiest_route_A": [[9.63, -4.1, 22.18], [-1.19, -5.26, 22.12], [12.06, -2.25, 22.22], [11.38, -3.87, 22.22], [2.11, -6.22, 22.03], [4.59, -2.75, 22.1], [0.18, -2.31, 22.12], [2.8, -7.81, 22.19], [5.65, -1.38, 22.23], [5.24, -6.07, 22.21], [4.56, -7.69, 22.33], [8.88, -2.52, 22.06], [11.42, -6.69, 22.07], [7.01, -6.26, 22.09], [4.11, -3.5, 23.59], [1.15, -2.23, 23.54], [1.59, -5.35, 23.43], [2.31, -3.69, 23.6], [11.53, -1.48, 23.74], [9.19, -5.05, 23.57], [-0.11, -5.2, 23.43], [10.86, -7.47, 23.51], [8.02, -6.38, 23.5], [8.47, -1.66, 23.51], [9.13, -7.75, 23.43], [4.64, -5.18, 23.58], [2.15, -8.51, 23.64], [6.74, -1.38, 23.62], [0.75, -1.39, 0.42], [13.55, -6.65, 0.54], [12.49, -4.07, 0.39], [3.42, -1.67, 0.67], [2.6, -6.6, 0.42], [1.51, -4.14, 0.4], [6.21, -1.46, 0.73], [5.22, -6.84, 0.3], [4.5, -4.03, 0.4], [8.9, -1.39, 0.49], [7.96, -6.63, 0.38], [7.21, -4.07, 0.36], [11.67, -1.36, 0.4], [10.69, -6.55, 0.6], [9.84, -3.82, 0.47], [9.55, -4.13, 13.47], [-0.64, -4.43, 13.58], [11.98, -2.06, 13.44], [11.3, -3.78, 13.31], [2.09, -6.28, 13.35], [4.55, -2.73, 13.56], [-0.05, -2.76, 13.76], [2.72, -7.98, 13.55], [5.62, -1.36, 13.61], [5.1, -6.1, 13.58], [4.46, -7.74, 13.65], [8.85, -2.54, 13.63], [11.29, -7.05, 13.14], [6.84, -6.36, 13.47], [4.01, -3.62, 14.92], [1.17, -2.48, 14.98], [1.61, -5.47, 14.86], [2.26, -3.84, 14.84], [11.51, -1.38, 14.96], [9.08, -4.96, 14.94], [-0.15, -5.27, 14.99], [10.8, -7.51, 14.78], [7.96, -6.31, 14.83], [8.35, -1.61, 14.94], [9.03, -7.7, 14.76], [4.7, -5.23, 15.02], [2.17, -1.04, 15.0], [6.61, -1.4, 15.04], [9.59, -4.06, 16.35], [12.4, -5.3, 16.33], [12.06, -2.25, 16.37], [11.36, -3.87, 16.28], [2.05, -6.3, 16.34], [4.51, -2.8, 16.4], [0.19, -2.41, 16.43], [2.77, -7.91, 16.41], [5.58, -1.4, 16.44], [5.25, -6.1, 16.42], [4.52, -7.71, 16.41], [8.84, -2.46, 16.39], [11.34, -6.69, 16.27], [7.01, -6.26, 16.34], [4.0, -3.65, 17.83], [1.19, -2.41, 17.84], [1.52, -5.44, 17.76], [2.24, -3.83, 17.8], [11.58, -1.4, 17.82], [9.1, -4.89, 17.8], [-0.25, -5.32, 17.78], [10.82, -7.52, 17.74], [8.02, -6.29, 17.77], [8.35, -1.61, 17.82], [9.06, -7.71, 17.75], [4.77, -5.24, 17.85], [2.26, -1.0, 17.86], [6.58, -1.43, 17.86], [9.61, -4.06, 19.25], [12.41, -5.28, 19.22], [12.07, -2.24, 19.28], [11.36, -3.86, 19.24], [2.03, -6.27, 19.21], [4.53, -2.8, 19.26], [0.2, -2.37, 19.28], [2.79, -7.87, 19.29], [5.59, -1.4, 19.31], [5.27, -6.08, 19.29], [4.55, -7.69, 19.32], [8.84, -2.46, 19.24], [11.35, -6.7, 19.2], [7.04, -6.25, 19.23], [4.03, -3.63, 20.71], [1.21, -2.36, 20.7], [1.54, -5.4, 20.62], [2.25, -3.79, 20.72], [11.56, -1.42, 20.73], [9.12, -4.91, 20.69], [-0.23, -5.27, 20.64], [10.84, -7.53, 20.65], [8.03, -6.29, 20.66], [8.36, -1.61, 20.68], [9.08, -7.72, 20.68], [4.78, -5.23, 20.73], [2.28, -8.68, 20.74], [6.6, -1.4, 20.74], [13.47, -2.74, 2.6], [12.57, -0.18, 2.67], [11.67, -5.27, 2.65], [2.57, -2.81, 2.68], [1.66, -0.2, 2.64], [0.74, -5.32, 2.7], [5.34, -2.79, 2.74], [4.4, -0.17, 2.68], [3.49, -5.36, 2.57], [8.05, -2.75, 2.72], [7.15, -7.82, 2.72], [6.24, -5.32, 2.6], [10.76, -2.71, 2.68], [9.83, -0.16, 2.68], [8.94, -5.28, 2.68], [12.58, -4.01, 4.9], [11.67, -1.46, 4.92], [10.78, -6.6, 4.9], [1.67, -4.05, 4.88], [0.76, -1.46, 4.88], [-0.16, -6.6, 4.88], [4.4, -4.05, 4.89], [3.48, -1.46, 4.89], [2.58, -6.61, 4.89], [7.14, -4.03, 4.91], [6.23, -1.45, 4.92], [5.3, -6.6, 4.88], [9.88, -4.02, 4.91], [8.95, -1.46, 4.92], [8.05, -6.58, 4.9], [11.67, -5.31, 7.13], [10.76, -2.76, 7.18], [9.87, -7.88, 7.14], [0.76, -5.32, 7.1], [-0.15, -2.75, 7.12], [12.59, -7.89, 7.12], [3.5, -5.32, 7.1], [2.58, -2.75, 7.1], [1.67, -7.89, 7.11], [6.25, -5.29, 7.12], [5.31, -2.73, 7.1], [4.42, -7.88, 7.11], [8.98, -5.3, 7.12], [8.07, -2.74, 7.14], [7.13, -7.87, 7.12], [10.8, -6.54, 9.36], [10.66, -3.21, 10.86], [8.97, -1.39, 9.37], [-0.16, -6.56, 9.36], [12.62, -4.01, 9.35], [11.7, -1.38, 9.35], [2.59, -6.58, 9.3], [1.71, -4.06, 9.35], [0.78, -1.46, 9.3], [5.33, -6.59, 9.33], [4.43, -4.03, 9.31], [3.5, -1.48, 9.32], [8.04, -6.62, 9.27], [7.16, -4.01, 9.28], [6.26, -1.47, 9.36], [9.8, -7.69, 11.66], [9.0, -5.29, 11.27], [12.54, -8.02, 11.6], [11.75, -5.54, 11.72], [1.62, -7.9, 11.41], [0.76, -5.41, 11.57], [0.06, -2.77, 11.5], [4.45, -7.88, 11.4], [3.44, -5.39, 11.57], [2.61, -2.72, 11.53], [7.18, -7.68, 11.65], [6.27, -5.27, 11.48], [5.22, -2.86, 11.58], [7.98, -2.64, 11.78]]}, "notes_on_the_results": {"doubts": ["For Hf as an interstitial, or on a site beside an interstitial Mo atom, at the interface: its highest hop along [-111] moves 3 atoms at once, by 6.5 Å in all, in a cell only 7.7 Å wide, so its barrier may depend on that width."]}, "run_times": ["search for forms and paths on the learned potential PET-MAD, 30 runs (127 to 203 atoms): 2 to 3,413 s each on 8 vCPUs (AMD EPYC, AMD EPYC 9755, Intel Xeon).", "search for forms and paths on the learned potential PET-MAD, 3 runs (201 to 203 atoms): 42 to 13,387 s each on 16 vCPUs (AMD EPYC, AMD EPYC 9755).", "force constants on the learned potential PET-MAD, from which DFT's optimiser starts, 26 runs (201 to 203 atoms): 50 to 478 s each on 8 vCPUs (AMD EPYC, AMD EPYC 9755, Intel Xeon).", "r²SCAN relaxations of forms, paths and saddles in the DFT code, 34 runs (201 to 203 atoms): 11 to 497 s each on one H100.", "r²SCAN single point, with a search for lower electronic states, in the DFT code, 21 runs (127 to 203 atoms): 35 to 66 s each on one H100.", "PBEsol stresses of the perfect crystal, for its lattice, in the DFT code (1 atoms): 5 s on 16 vCPUs (AMD EPYC).", "PBEsol single point, with a search for lower electronic states, in the DFT code, 10 runs (127 to 203 atoms): 25 to 30 s each on one H100.", "RPBE stresses of the perfect crystal, for its lattice, in the DFT code (1 atoms): 4 s on 16 vCPUs (AMD EPYC).", "RPBE single point, with a search for lower electronic states, in the DFT code, 10 runs (127 to 203 atoms): 18 to 36 s each on one H100.", "r²SCAN single point, with a search for lower electronic states, in the DFT code (202 atoms): 45 s on one H200.", "PBEsol single point, with a search for lower electronic states, in the DFT code (202 atoms): 24 s on one H200.", "RPBE single point, with a search for lower electronic states, in the DFT code (202 atoms): 27 s on one H200.", "r²SCAN relaxations of forms, paths and saddles in the DFT code, 4 runs (127 to 128 atoms): 708 to 1,714 s each on 8 vCPUs (AMD EPYC 9755).", "r²SCAN relaxations of forms, paths and saddles in the DFT code, in which at least one calculation stopped for want of memory, 2 runs: 975 to 1,229 s each on 8 vCPUs (AMD EPYC 9755).", "r²SCAN relaxations of forms, paths and saddles in the DFT code, 2 runs (127 atoms): 698 to 820 s each on 16 vCPUs (Intel Xeon 6975P-C).", "r²SCAN single point, with a search for lower electronic states, in the DFT code (128 atoms): 387 s on 16 vCPUs (AMD EPYC).", "PBEsol single point, with a search for lower electronic states, in the DFT code (128 atoms): 217 s on 16 vCPUs (AMD EPYC).", "RPBE single point, with a search for lower electronic states, in the DFT code (128 atoms): 160 s on 16 vCPUs (AMD EPYC)."]}